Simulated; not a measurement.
{"formula": "LaPt3P", "space_group": "P4mm", "property": "electric field gradients and quadrupole couplings", "method": {"name": "r²SCAN", "program": "dft", "known_error": "In our tests on 74 crystals, 83 quadrupole couplings of various elements lay typically 10% from the measured ones, and within 25% four times in five, though small ones can be far off."}, "notes": ["The gradients are for atoms at rest. Vzz is the tensor's principal value of largest size. A coupling is the size of eQVzz/h, for the isotope's tabulated quadrupole moment Q (Stone, IAEA, INDC(NDS)-0833, 2021). A site's number counts its element's sites in the structure's order.", "Spin–orbit coupling is left out, which can move the gradients at and beside Pt. In our tests it moved some heavy elements' by next to nothing, and Bi's in Bi₂Se₃ by over half."], "caution": "Some of these results are doubtful; see the notes after them.", "values": {"sites": {"La": {"Vzz_1e21_V_per_m2": 0.45, "asymmetry": 0.0, "Vzz_axis": "along c", "isotope": "139La", "quadrupole_coupling_size_MHz": 2.23, "highest_NQR_line_MHz": 0.479}, "Pt1": {"Vzz_1e21_V_per_m2": null}, "Pt2": {"Vzz_1e21_V_per_m2": null}, "P": {"Vzz_1e21_V_per_m2": -0.18, "asymmetry": 0.0}}}, "structure": {"cell": {"a": 4.091, "c": 5.487}, "sites": [["La", "1a", 0, 0, 0], ["Pt", "1b", 0.5, 0.5, 0.1528], ["Pt", "2c", 0.5, 0, 0.5107], ["P", "1b", 0.5, 0.5, 0.7352]], "relaxed_in": "r²SCAN", "starting_structure": "a guess, made by putting other elements into another crystal's structure, and relaxing or resizing it with learned potentials"}, "ground_state": {"method": "r²SCAN", "program": "dft", "energy_above_hull_meV_per_atom": 15, "magnetic_order": "none"}, "notes_on_the_results": {"notes": ["In 10²¹ V/m², Vzz comes out as −24.9 (asymmetry 0.00) at Pt1 and −2.1 (asymmetry 0.32) at Pt2. That isn't given as a value, since it's what is left of large parts that cancel, on which our codes have disagreed.", "At P, a coarser mesh of k-points may change the gradient by up to a quarter, or by 0.04 × 10²¹ V/m² where it is small.", "The remaining notes are on the crystal's structure and ground state.", "The crystal lies 15 meV per atom above another structure of this formula, one from our own calculations in space group P4/nmm."]}, "run_times": {"this_property": ["r²SCAN single point with electric field gradients, 2 runs (5 atoms): 29 s (1,936 k-points) and 53 s (4,312 k-points) on 4 vCPUs (AMD EPYC)."]}}